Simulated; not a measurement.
{"formula": "LiTlPb2Br6", "space_group": "R3", "property": "orbital make-up of the electronic states", "method": {"name": "r²SCAN+rVV10, with Löwdin's projections of the states", "program": "our DFT code", "known_error": "In our tests on 61 crystals, our DFT code and VASP agreed within 0.05 eV on a centre and 1 point on a share nine times in ten, but another choice of orbitals often changes a share by 10 to 60% of itself, and typically moves a centre by 0.1 eV, or by 0.3 for an early metal's d and 0.7 for a metal's p."}, "notes": ["Our DFT code projects the states on free atoms' orbitals, made orthogonal by Löwdin's method, and our own script averages over energy, so counts and shares are approximate.", "A shell's centre is the mean energy of the middle 80% of its filled states, over all its element's atoms, and its marks are the means around their 10% and 90% points. Its count includes its share of the bonds, so a formally empty shell has one too.", "Energies are from the valence-band top, and states are counted down to −17 eV. A shell may have gaps between its marks, so its centre is a mean and needn't be a level. Weight in a distant band can pull a mark far out, and the centre too.", "The shares of the highest filled and the lowest empty state are means over any states that are degenerate with them. Those within 0.3 eV can differ, since a flatter band nearby can outweigh that state.", "The rest of the states lies in shells that aren't named, such as most elements' outer s, or in no orbital, as between the atoms. Most metals' empty p shells aren't projected on, so their neighbours' counts and shares take in part of that weight.", "These states are calculated without spin–orbit coupling, which would split Br 4p, Pb 6p and Tl 6p.", "The remaining notes are on the crystal's structure and ground state.", "Without spin–orbit coupling, the gap in r²SCAN+rVV10 of a halide of Tl or Pb is typically about 10% too narrow.", "With spin–orbit coupling a gap in r²SCAN+rVV10 is usually too narrow, so it needn't be nearer the real one than the gap without."], "structure": {"cell": {"a": 7.527, "c": 20.525}, "sites": [["Li", "3a", 0, 0, 0], ["Tl", "3a", 0, 0, 0.4845], ["Pb", "3a", 0, 0, 0.1924], ["Pb", "3a", 0, 0, 0.678], ["Br", "9b", 0.0268, 0.3501, 0.5944], ["Br", "9b", 0.064, 0.7004, 0.7534]], "relaxed_in": "r²SCAN+rVV10", "starting_structure": "a calculated one from the Alexandria database"}, "values": {"filled_shells": {"Tl 6s": {"electrons_per_atom": 2.0, "centre_eV": -3.52, "lower_mark_eV": -4.7, "upper_mark_eV": -0.3}, "Tl 6p": {"electrons_per_atom": 0.8, "centre_eV": null, "lower_mark_eV": null, "upper_mark_eV": -1.4}, "Pb 6s": {"electrons_per_atom": 2.0, "centre_eV": -6.69, "lower_mark_eV": -8.1, "upper_mark_eV": -0.9}, "Pb 6p": {"electrons_per_atom": 1.4, "centre_eV": null, "lower_mark_eV": null, "upper_mark_eV": -1.8}, "Br 4p": {"electrons_per_atom": 5.4, "centre_eV": -1.87, "lower_mark_eV": -3.3, "upper_mark_eV": -0.8}}, "shares_within_0.3_eV_of_the_valence_band_top_percent": {"Br 4p": 73, "Tl 6s": 15, "Pb 6s": 9, "Pb 6p": 1, "the rest": 1}, "shares_within_0.3_eV_of_the_conduction_band_bottom_percent": {"Pb 6p": 70, "Br 4p": 9, "Tl 6p": 8, "the rest": 12}, "shares_of_the_highest_filled_state_percent": {"Br 4p": 74, "Pb 6s": 23, "Tl 6s": 1, "Tl 6p": 1, "Pb 6p": 1, "the rest": 1}, "shares_of_the_lowest_empty_state_percent": {"Pb 6p": 61, "Tl 6p": 17, "Br 4p": 9, "the rest": 12}}, "ground_state": {"method": "r²SCAN+rVV10", "program": "our DFT code", "energy_above_hull_meV_per_atom": 73, "magnetic_order": "none"}, "notes_on_the_results": {"notes": ["Part of Tl 6p lies far down, among the s bands, which pull its lower mark down to −14.2 eV, and can pull its centre too, which comes out at −4.36 eV, so neither is given as a value.", "Part of Pb 6p lies far down, among the s bands, which pull its lower mark down to −14.1 eV, and can pull its centre too, which comes out at −3.96 eV, so neither is given as a value."]}, "run_times": {"this_property": ["Our DFT code, r²SCAN+rVV10 single point with density of states (10 atoms, 4×4×4 k-mesh, 9×9×9 k-mesh for the density of states): 37 s on 16 vCPUs (Intel Xeon)."]}}